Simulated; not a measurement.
{"formula": "TaFe2Zn", "space_group": "Fm-3m", "property": "magnetic ground state among collinear orders", "method": {"name": "r²SCAN", "program": "dft", "known_error": "On metals of V to Ni other than oxides and halides in our tests, it told rightly whether a magnet has a net moment or is an antiferromagnet in 82 of 96, made strong magnets' net moments 14% too large on average, and gave moments to 13 of 22 that have no magnetic order. Its competing phases and elements may have used any of our builds. Put on one zero, their energies agreed within 0.13 meV per atom in nine of ten, but about one magnetic run in fifty ended in another state."}, "notes": ["The moments are spins alone, and a site's is that within a sphere whose radius is about 0.4 of its atom's shortest bond.", "The values with spin–orbit coupling rest on a further run, with no atom moved and the spins started along c. All the others leave it out.", "r²SCAN puts the magnetic metals Cr, Fe and Co too low in energy beside many of their compounds, so one that has been made can seem unstable, most of all where that element is among its competing phases.", "Plain r²SCAN's moments in the antiferromagnetic metals that we tested were about right where the measured ones are large, but 1 to 2 μB too high where those are about 2 μB or less. Plain r²SCAN also gives moments, small or large, to many metals that have no magnetic order."], "caution": "Some of these results are doubtful; see the notes after them.", "structure": {"cell": {"a": 5.991}, "sites": [["Ta", "4a", 0, 0, 0], ["Fe", "8c", 0.25, 0.25, 0.25], ["Zn", "4b", 0.5, 0.5, 0.5]], "relaxed_in": "r²SCAN", "starting_structure": "a calculated one from the Alexandria database"}, "values": {"magnetic_order": "antiferromagnetic", "kind_of_order_is_decided_in_this_method": true, "net_moment_μB_per_formula_unit": 0.0, "site_moments_μB": {"Fe": [2.26, -2.26]}, "with_spin_orbit": {"sizes_of_spin_moments_μB": {"Fe": 2.26}}, "without_it_on_the_same_k_points": {"sizes_of_spin_moments_μB": {"Fe": 2.27}}, "list_of_orders": [{"order": "the ground state's order (spins opposed in 1/3 of the Fe–Fe pairs at 3.02 Å)", "energy_meV_per_magnetic_atom": -72}, {"order": "parallel spins on Fe with Ta opposed", "energy_meV_per_magnetic_atom": 0}, {"order": "spins opposed in half of the Fe–Fe pairs at 3.02 Å", "energy_meV_per_magnetic_atom": 7.6}, {"order": "spins opposed in 2/3 of the Fe–Fe pairs at 3.02 Å", "energy_meV_per_magnetic_atom": 19.7}, {"order": "spins opposed in all of the Fe–Fe pairs at 3.02 Å (1.6 μB on Fe)", "energy_meV_per_magnetic_atom": 83}]}, "ground_state": {"method": "r²SCAN", "program": "dft", "energy_above_hull_meV_per_atom": 162}, "notes_on_the_results": {"notes": ["By their coarse meshes of k-points, the list's energies can be several meV off.", "Spins are opposed in 1/3 of the Fe–Fe pairs at 3.00 Å and in 2/3 at 4.24 Å. The spins form alternating (100) layers, 3.0 Å apart.", "This is the lowest state found from eight collinear starts. The list's distances and energies, per Fe, are from rougher runs with fewer k-points, on the structure relaxed from parallel spins. With the two compared states relaxed and with the full k-points, this state lies 80 meV per Fe below the state whose large Fe spins are parallel. The list leaves out further states, from +51 up.", "In its magnetic order, a distortion strains the crystal by up to 0.3%, which is averaged out in the structure that is given."]}}